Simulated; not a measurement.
{"formula": "Sr2Au3Al4Si", "space_group": "P-4m2", "property": "optical response and colour of a metal", "method": {"name": "r²SCAN", "program": "dft", "known_error": "In our tests on 21 metals, its reflectance near 633 nm missed the measured one by 4 percentage points in the median, but by 19 to 28 in copper, TiN and AuAl₂, and in an earlier test by 38 in VN."}, "notes": ["The spectrum is that of independent particles, without local fields or spin–orbit coupling. The free electrons' damping isn't calculated, but taken as 0.1 eV. The transitions between bands are smeared by 0.1 eV, and their lifetimes, which would smooth peaks and dips, are left out.", "A reflectance is a flat surface's at normal incidence, and the colour is that of its mirror reflection in daylight. They and ε are means over polarisations. The film is free-standing and has that mean ε, and the sunlight is AM1.5G. The sphere is far smaller than the wavelength, and a value for a range is a mean over photon energy. The dip is the lowest clear local minimum from 390 to 750 nm, and its place is only rough.", "r²SCAN puts the filled d bands of Au too high, so any transitions from them begin too low, in a true metal by some tenths of an eV.", "The lowest plasmon is taken as the first energy at which ε₁ rises through zero with an ε₂ under 2, or under 5 if that zero is sharp. The strongest peak of energy loss can lie far higher. Over 8 eV ε₁ often grazes zero, so the plasmon can be many eV wide, and another zero could have counted. Its energy hasn't been tested against measurement."], "structure": {"cell": {"a": 4.43, "c": 10.662}, "sites": [["Sr", "2g", 0, 0.5, 0.2466], ["Au", "1a", 0, 0, 0], ["Au", "2g", 0, 0.5, 0.6293], ["Al", "1c", 0.5, 0.5, 0.5], ["Al", "1d", 0, 0, 0.5], ["Al", "2g", 0, 0.5, 0.8695], ["Si", "1b", 0.5, 0.5, 0]], "relaxed_in": "r²SCAN", "starting_structure": "a calculated one from the Alexandria database"}, "values": {"unscreened_plasma_energy_of_free_electrons_eV": 4.96, "least_unscreened_plasma_energy_over_polarisations_eV": 3.11, "polarisation_of_plasmon_and_onset": "across c", "lowest_plasmon_eV": 12.61, "interband_onset_eV": null, "reflectance_percent": {"450 nm": 53, "550 nm": 53, "633 nm": 60, "650 nm": 60}, "permittivity_at_633_nm": {"ε1": -6.8, "ε2": 15}, "dip_in_reflectance": {"wavelength_nm": 410, "reflectance_percent": 48}, "interband_ε2": {"0.5 eV": 66, "0.75 eV": 48, "1 eV": 34, "1.25 eV": 29, "1.5 eV": 19, "2 eV": 14, "3 eV": 10, "5 eV": 4.9}, "plasmonic_quality_−ε1/ε2_at_633_nm": 0.47, "colour_CIELAB": {"L*": 79, "a*": 3, "b*": 2, "C*": 4}, "sunlight_absorbed_by_an_opaque_piece_percent": 35, "daylight_through_a_10_nm_film_percent": 31, "width_of_hyperbolic_range_eV": 0.0, "absorption_of_a_small_sphere_in_water_um2_per_um3": {"400 to 700 nm": 21, "700 to 1350 nm": 5.0}, "mean_interband_ε2_from_800_to_2500_nm": 38}, "ground_state": {"method": "r²SCAN", "program": "dft", "energy_above_hull_meV_per_atom": 48, "magnetic_order": "none"}, "notes_on_the_results": {"notes": ["The free electrons' plasma energy is 4.96 eV (5.7 across c and 3.1 along c). The plasmon is given for light polarised across c, where the crystal conducts best. With the transitions between bands, the lowest plasmon lies at 12.61 eV, where that polarisation's ε₁ rises through zero and ε₂, with the free electrons' part, is 0.88.", "For light polarised across c, the ε₂ of the transitions between bands is already over 1 at 0.3 eV, the lowest energy that is looked at, so no onset is given. A clear window, in which it stays under 1 just above the plasmon, is looked for only where the plasmon lies under 5 eV.", "At 633 nm, depending on the polarisation, it reflects 63% across c and 55% along c, a contrast of 7 points by the unrounded values.", "The absorption of a small sphere of it in water has no strong, clear peak between 0.5 and 5 eV, but rises to 110 μm² per μm³ by 5 eV. The sphere's plasmon needs ε₁ near −3.5 and a small ε₂.", "From 3.89 eV to 4.33 eV, ε₁ is negative for one polarisation and positive for another, and that is the widest of several such stretches. But to count as hyperbolic it has to be larger in size than ε₂ in both, and no such range is 0.05 eV wide. Within that stretch it comes nearest at 4.08 eV, where ε is −4.5 + 6.9i across c and 2.2 + 8.0i along c."]}, "run_times": {"this_property": ["r²SCAN single point with independent-particle optics (10 atoms, 294 k-points, 147-point k-mesh for the optics, 119 bands, k·p interpolation between the k-points): 82 s on 4 vCPUs (AMD EPYC)."]}}